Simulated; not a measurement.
{"formula": "Ca3SiO5", "space_group": "P6_3mc", "property": "Raman spectrum", "method": {"name": "harmonic modes at Γ, from force constants, Born charges and Raman tensors by perturbation theory in r²SCAN, with Placzek's formula for a powder's areas at 532 nm and 300 K, off resonance", "program": "The DFT code, with our own scripts for the modes, their symmetries and their areas", "known_error": "In our tests on 40 insulators, half of 110 measured Raman lines were met within 1.4%, and nine in ten within 7%; the line of largest area was the one that is measured strongest in 8 of 10 crystals (whose spectra we took from memory), and no efficiency was set against a measured one."}, "notes": ["Strongest means of largest area. Widths aren't calculated, and a narrow line may stand taller.", "Only a few kinds of bond are examined in naming a mode's motion, so it may also stretch others.", "Stability away from Γ wasn't calculated.", "The remaining notes are on the crystal's structure and ground state.", "The gap in r²SCAN is typically 20 to 30% too narrow, by our tests."], "structure": {"cell": {"a": 7.193, "c": 5.464}, "sites": [["Ca", "6c", 0.1511, 0.8489, 0], ["Si", "2b", "1/3", "2/3", 0.464], ["O", "2a", 0, 0, 0.2573], ["O", "2b", "1/3", "2/3", 0.161], ["O", "6c", 0.2095, 0.7905, 0.5631]], "relaxed_in": "r²SCAN", "starting_structure": "a calculated one from the Materials Project"}, "values": {"lines_allowed_by_symmetry": 23, "strongest_line_cm-1": 809, "strongest_line_percent_of_area": 31, "strongest_line_efficiency_1e-9_per_cm_per_sr": 19, "total_efficiency_1e-9_per_cm_per_sr": 61, "lines": [{"frequency_cm-1": 146, "symmetry": "E2", "area_percent_of_strongest": 18, "kinetic_energy_and_motion": "O 59%, Ca 41%"}, {"frequency_cm-1": 159, "symmetry": "A1", "area_percent_of_strongest": 7, "kinetic_energy_and_motion": "O 46%, Ca 39%; shifts SiO₄ groups"}, {"frequency_cm-1": 167, "symmetry": "E1", "area_percent_of_strongest": 2, "kinetic_energy_and_motion": "Ca 89%"}, {"frequency_cm-1": 192, "symmetry": "E2", "area_percent_of_strongest": "<1", "kinetic_energy_and_motion": "Ca 74%, O 24%"}, {"frequency_cm-1": 198, "symmetry": "E1", "area_percent_of_strongest": "<1", "kinetic_energy_and_motion": "O 79%, Ca 21%; turns SiO₄ groups"}, {"frequency_cm-1": 211, "symmetry": "E2", "area_percent_of_strongest": "<1", "kinetic_energy_and_motion": "O 39%, Ca 34%, Si 27%; shifts SiO₄ groups"}, {"frequency_cm-1": 236, "symmetry": "E1", "area_percent_of_strongest": "<1", "kinetic_energy_and_motion": "Ca 74%, O 19%"}, {"frequency_cm-1": 255, "symmetry": "E2", "area_percent_of_strongest": 13, "kinetic_energy_and_motion": "Ca 76%, O 23%"}, {"frequency_cm-1": 291, "symmetry": "E2", "area_percent_of_strongest": "<1", "kinetic_energy_and_motion": "Ca 67%, O 29%"}, {"frequency_cm-1": 292, "symmetry": "E1", "area_percent_of_strongest": 4, "kinetic_energy_and_motion": "Ca 54%, O 39%"}, {"frequency_cm-1": 340, "symmetry": "A1", "area_percent_of_strongest": 19, "kinetic_energy_and_motion": "O 74%, Ca 26%"}, {"frequency_cm-1": 357, "symmetry": "E2", "area_percent_of_strongest": 6, "kinetic_energy_and_motion": "O 98%"}, {"frequency_cm-1": 361, "symmetry": "A1", "area_percent_of_strongest": 41, "kinetic_energy_and_motion": "Ca 81%, O 18%"}, {"frequency_cm-1": 376, "symmetry": "E1", "area_percent_of_strongest": 9, "kinetic_energy_and_motion": "O 98%; bends SiO₄ groups"}, {"frequency_cm-1": 385, "symmetry": "E2", "area_percent_of_strongest": 5, "kinetic_energy_and_motion": "O 97%; bends SiO₄ groups"}, {"frequency_cm-1": 456, "symmetry": "E1", "area_percent_of_strongest": "<1", "kinetic_energy_and_motion": "O 94%"}, {"frequency_cm-1": 495, "symmetry": "A1", "area_percent_of_strongest": 6, "kinetic_energy_and_motion": "O 71%, Si 28%; bends SiO₄ groups"}, {"frequency_cm-1": 504, "symmetry": "E1", "area_percent_of_strongest": 6, "kinetic_energy_and_motion": "O 68%, Si 30%; bends SiO₄ groups"}, {"frequency_cm-1": 544, "symmetry": "E2", "area_percent_of_strongest": 6, "kinetic_energy_and_motion": "O 74%, Si 21%; bends SiO₄ groups"}, {"frequency_cm-1": 809, "symmetry": "A1", "area_percent_of_strongest": 100, "kinetic_energy_and_motion": "O 79%, Si 21%; stretches Si–O"}, {"frequency_cm-1": 880, "symmetry": "A1", "area_percent_of_strongest": 54, "kinetic_energy_and_motion": "O 77%, Si 23%; stretches Si–O"}, {"frequency_cm-1": 908, "symmetry": "E2", "area_percent_of_strongest": 20, "kinetic_energy_and_motion": "O 57%, Si 43%; stretches Si–O antisymmetrically"}, {"frequency_cm-1": 921, "symmetry": "E1", "area_percent_of_strongest": 7, "kinetic_energy_and_motion": "O 58%, Si 42%; stretches Si–O antisymmetrically"}], "optical_modes_by_where_symmetry_allows_them": {"Raman": "9E2", "Raman and infrared": "6A1 + 8E1", "neither Raman nor infrared": "2A2 + 7B1 + 2B2"}, "mean_electronic_permittivity": 3.01}, "ground_state": {"method": "r²SCAN", "program": "dft", "energy_above_hull_meV_per_atom": 28, "magnetic_order": "none"}, "notes_on_the_results": {"notes": ["In the vibration at 809 cm⁻¹, with the largest move of an atom taken as 0.1 Å, the first-order changes of length include +0.02 to +0.14 Å for Si–O (1.64 to 1.66 Å long, and changing most at 1.66) and −0.04 to 0.00 Å for Ca–O (2.30 to 2.50 Å long, and changing most at 2.43).", "For the three strongest lines, the sites with at least 15% of the kinetic energy are: O2 (62%), Si (21%) and O3 (17%) in the A1 line at 809 cm⁻¹; O3 (74%) and Si (23%) in the A1 line at 880 cm⁻¹; Ca (81%) and O1 (18%) in the A1 line at 361 cm⁻¹. An element's sites are numbered in the structure's order.", "Polar modes are given at their transverse frequencies, with only the Raman area that is scattered within about 15 cm⁻¹ of those. Their longitudinal and oblique waves scatter at other frequencies, up to 994 cm⁻¹, and are left out of the lines, the total and the shares.", "The remaining notes are on the crystal's structure and ground state.", "Another structure of this formula, one from the Materials Project in space group P-1, lies 12 meV per atom below the crystal."]}, "run_times": {"this_property": ["r²SCAN DFPT Γ-point phonons, permittivity and Born charges with their ground state (18 atoms, 80 k-points, further k-points of its own for the field's response): 43 s on 16 vCPUs (AMD EPYC).", "r²SCAN DFPT Raman tensors and χ⁽²⁾ with their ground state (18 atoms, 3×3×3 k-mesh, 80-point k-mesh for the density and further k-points of its own for the field's response): 36 s on 16 vCPUs (AMD EPYC).", "Together these used 21 vCPU-minutes."]}}